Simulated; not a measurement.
{"formula": "Ag2Au2Zn", "space_group": "Cmc2_1", "property": "plasma frequency and Fermi velocity", "method": {"name": "r²SCAN", "program": "The DFT code and BoltzTraP2 26.3.1", "known_error": "In our tests on 28 metals, its plasma frequencies missed the measured ones by 13% in the median and were mostly too high, most of all in the magnets Fe and FeSn, at 1.7 and 2.6 times the measured."}, "notes": ["BoltzTraP2 interpolated the bands from 1428 irreducible k-points. The sums over the Fermi surface are at 300 K, without spin–orbit coupling. The plasma frequency is Drude's, unscreened. All electrons are taken to have one mean free path λ, which isn't calculated. Correlations that make electrons heavier are left out."], "caution": "The crystal's structure or ground state is in some doubt; see the notes after the results.", "structure": {"cell": {"a": 4.33, "b": 14.624, "c": 5.44}, "sites": [["Ag", "4a", 0, 0.0246, 0], ["Ag", "4a", 0, 0.2149, 0.0933], ["Au", "4a", 0, 0.164, 0.5922], ["Au", "4a", 0, 0.4039, 0.7927], ["Zn", "4a", 0, 0.3955, 0.305]], "relaxed_in": "r²SCAN", "starting_structure": "a calculated one from the Alexandria database"}, "values": {"plasma_frequency_eV": 6.48, "rms_fermi_velocity_1e5_m_per_s": 10.6, "resistivity_times_mean_free_path_1e-16_ohm_m2": 13.2, "lowest_plasma_frequency_eV": 5.94, "highest_plasma_frequency_eV": 7.21, "resistivity_times_mean_free_path_along_best_axis_1e-16_ohm_m2": 10.9, "resistivity_times_mean_free_path_along_worst_axis_1e-16_ohm_m2": 14.7}, "ground_state": {"method": "r²SCAN", "program": "dft", "energy_above_hull_meV_per_atom": 51, "magnetic_order": "none"}, "notes_on_the_results": {"notes": ["The plasma frequency is 7.21 eV along a, 6.21 along b and 5.94 along c, with a root mean square of 6.48. On their own k-mesh, these sums have 0.25 states per eV and atom at the Fermi level.", "The resistivity times λ is 10.9 × 10⁻¹⁶ Ω m² along a, 14.6 along b and 14.7 along c, with a harmonic mean of 13.2.", "The remaining notes are on the crystal's structure and ground state.", "Another structure of this formula, one from Alexandria in space group C2/c, lies 16 meV per atom below the crystal."]}, "run_times": {"this_property": ["r²SCAN single point with band energies, 8 runs (10 atoms, 270 k-points): from 17 s (bands at 99 k-points) to 74 s (bands at 320 k-points) on 16 vCPUs, summing to 5.8 min.", "BoltzTraP2, band interpolation and Boltzmann transport, 4 runs (10 atoms, 6 bands): from 10 s (216 irreducible k-points) to 18 s (1,428 irreducible k-points) on 4 vCPUs (AMD EPYC), summing to 56 s.", "Together these used 96 vCPU-minutes."]}}